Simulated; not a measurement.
{"property": "XPS core-level shifts at a defect", "host": "rutile GeO₂", "formula": "GeO2", "space_group": "P4_2/mnm", "defect": "Ga on a site of Ge next to Sb on a site of Ge", "symbol": "Ga_Ge–Sb_Ge(0)", "charge": 0, "series": ["Core-level shifts of Sb in rutile GeO₂", "Core-level shifts of Ga in rutile GeO₂", "Core-level shifts of the host's atoms around a guest on a site of Ge next to Sb on a site of Ge in rutile GeO₂"], "method": "Every value is calculated by DFT, and not measured, in the plane-wave PAW program VASP 6.6.1. The cell has 144 sites, on a lattice from r²SCAN in our DFT code, with one mean-value k-point, a cutoff of 410 eV, a finer grid for the density than usual and the PAW files Ga_d_GW, Ge_d_GW, O and Sb_d_GW. The start is the lowest state of this charge in an earlier search of many sites, shapes and spins, in r²SCAN and HSE06. Its relaxation is in the meta-GGA r²SCAN, as a closed shell. That state's bonds, charges and core levels are used to choose at most three atoms, within 5.5 Å of the defect. On that structure, r²SCAN, the screened hybrid HSE06 and the GGA PBEsol give each one's binding energy as the difference of two total energies (ΔSCF), without and with a whole core hole. Its electron leaves the cell, the valence electrons relax, and the atoms and the other core electrons are held. The hole has no spin, and there is no spin–orbit coupling. Such an energy holds a constant of the PAW file, so only its shift is given, from a reference in the same supercell. Our own code aligns each cell with the perfect one by its far atoms' core levels, and takes out the potential of a charged defect's images, as Kumagai and Oba's point charges (Phys. Rev. B 89, 195205) in the crystal's calculated static permittivity. Bader charges are from critic2, with the smooth valence density summed in the whole density's basins, so they can differ from all-electron ones. The warm-ups start from neutral atoms' density, which in a charged cell draws a harmless warning from VASP's mixer (BRMIX).", "definitions": "A positive shift is to a higher binding energy. It's that between two peaks of one sample, with one Fermi level, in the limit of few defects. A defect that moves the Fermi level also moves all the peaks together, which isn't counted. A charged defect's own potential is counted, with no screening by free carriers or by a nearby defect of the other sign. The initial-state part is from the Kohn–Sham core level in the ground state, and the screening part is the rest, which is negative where the electrons screen the hole better than at the reference. The final state is the one that an SCF with a closed shell reached, and there are no satellites, widths or intensities. Few atoms lie beside a dilute defect, so a shift doesn't show that its peak could be seen. A small v is a vacancy.", "lab_check": "This method missed its lab check, whose mark was a mean miss of 25%. On 36 shifts of a host's atom with one or two known bonds changed, r²SCAN's mean miss was 0.63 eV, or 56% of the measured shifts' mean size (59% in HSE06 and 52% in PBEsol). Of the 34 that were measured at 0.3 eV or more, it gave 33 the right sign and 1 almost no shift, but it gave the smaller shift of Si–H in silicon the wrong sign. All are lines of O, C, Si, Ge or As, so no metal's line was checked, and none was measured at a lone defect in a bulk crystal. They are of the same bond at a surface, at an interface or in a film, where its strain, screening and charge differ. Our shift was too large in 13 of the 14 where our defect was charged (mostly O–H), and too small in 15 of the 22 where it was neutral. On 6 shifts between two forms of a guest, mostly in heavily doped or implanted samples, r²SCAN's mean miss was 2.55 eV (89%), with every sign right. Most of that miss is from two shifts in SiO₂ between forms of opposite charge, which it made about 2.5 times too large.", "known_error": "In our tests in r²SCAN, a cell about twice as large moved 35 shifts at 16 charged defects by a mean 0.02 eV (1.5% of their mean size) and at most 0.08, and 12 shifts at 6 neutral ones by a mean 0.04 eV (6%) and at most 0.15, at a deep defect in silicon. A cutoff of 600 eV with harder PAW files for the light elements moved 20 shifts by a mean 0.01 eV (0.7%). Like atoms' core levels in the perfect cells differ by up to 0.04 eV, and mostly by under 0.01, so a shift of under 0.1 eV means little. Searching 61 defects again, with three times the random moves, found a lower state at 7 of their 183 stable charges (4%).", "lines": [{"line": "Sb 3d", "atom": "Sb1", "which": "the defect's own Sb", "neighbours_in_r²SCAN": "6 O at 1.93 to 1.97 Å", "Bader_charge_in_r²SCAN_e": 3.13, "against": "the line of Sb_Ge(+1) in the same crystal", "shift_eV": {"r²SCAN": -0.47, "HSE06": -0.47, "PBEsol": -0.45}, "agreement_between_methods": "The three methods agree on the sign. They span 0.02 eV, or 4% of their mean size.", "parts_in_r²SCAN_eV": {"initial_state": -0.48, "screening": 0.01}, "alignment_and_images_included_in_r²SCAN_eV": -0.26, "reference_sites_in_r²SCAN": [{"neighbours": "6 O at 1.95 to 1.96 Å", "Bader_charge_e": 3.13}]}, {"line": "Ga 2p", "atom": "Ga2", "which": "the defect's own Ga", "neighbours_in_r²SCAN": "6 O at 1.90 to 1.97 Å", "Bader_charge_in_r²SCAN_e": 2.04, "against": "the line of Ga_Ge(-1) in the same crystal", "shift_eV": {"r²SCAN": 0.43, "HSE06": 0.43, "PBEsol": 0.41}, "agreement_between_methods": "The three methods agree on the sign. They span 0.02 eV, or 5% of their mean size.", "parts_in_r²SCAN_eV": {"initial_state": 0.43, "screening": 0.0}, "alignment_and_images_included_in_r²SCAN_eV": 0.37, "reference_sites_in_r²SCAN": [{"neighbours": "6 O at 1.94 to 1.96 Å", "Bader_charge_e": 2.04}]}, {"line": "O 1s", "atom": "O6", "which": "the O whose bonds the defect changes most, or one of several such, which is on or near a site of its own, 1.9 Å from the nearest part of the defect", "neighbours_in_r²SCAN": "1 Ge at 1.87 Å, 1 Sb at 1.93 Å and 1 Ga at 1.96 Å", "Bader_charge_in_r²SCAN_e": -1.29, "against": "the line of O in the perfect crystal", "shift_eV": {"r²SCAN": -0.03, "HSE06": -0.03, "PBEsol": -0.04}, "agreement_between_methods": "The three methods agree that it's within 0.1 eV of zero. They span 0.01 eV.", "parts_in_r²SCAN_eV": {"initial_state": -0.06, "screening": 0.03}, "alignment_and_images_included_in_r²SCAN_eV": 0.11, "reference_sites_in_r²SCAN": [{"neighbours": "3 Ge at 1.88 to 1.91 Å", "Bader_charge_e": -1.29}]}], "structure_in_r²SCAN": {"shape": "One Sb lies on a 6-fold site of Ge, with 6 O at 1.93 to 1.97 Å. One Ga lies on a 6-fold site of Ge, with 6 O at 1.90 to 1.97 Å. Those two atoms are 2.93 Å apart.", "largest_force_eV_per_Å": 0.02, "triplet_above_the_closed_shell_at_this_structure_and_k_point_eV": 3.3, "nearest_and_most_shifted_atoms": {"columns": "atom, x, y and z (Å from the defect's middle), Bader charge (e), and initial-state shift (eV; Ga 2p, Ge 2p, O 1s and Sb 3d) from its own site in the perfect crystal, or for one of the defect's own atoms from its reference", "rows": ["Sb1 0.000 0.000 1.466 +3.13 -0.48", "Ga2 0.000 0.000 -1.466 +2.04 +0.43", "O3 0.880 -0.880 -2.907 -1.30 -0.55", "O4 -0.880 0.880 -2.907 -1.30 -0.55", "O5 0.901 -0.900 0.020 -1.29 -0.06", "O6 -0.901 0.901 0.020 -1.29 -0.06", "O7 -0.876 0.876 2.989 -1.29 +0.42", "O8 0.876 -0.876 2.988 -1.29 +0.42", "O9 1.389 1.389 -1.391 -1.29 -0.44", "O10 -1.389 -1.388 -1.391 -1.29 -0.44", "O11 1.390 1.390 1.480 -1.30 +0.40", "O12 -1.390 -1.390 1.480 -1.30 +0.40", "Ge13 0.000 0.000 -4.274 +2.59 -0.26", "Ge14 0.000 0.000 4.417 +2.59 +0.18", "O15 -3.061 1.350 1.489 -1.30 +0.04", "O16 -1.351 3.061 1.489 -1.30 +0.04"]}, "references": {"Ga_Ge(-1)": "One Ga lies on a 6-fold site of Ge, with 6 O at 1.94 to 1.96 Å.", "Sb_Ge(+1)": "One Sb lies on a 6-fold site of Ge, with 6 O at 1.95 to 1.96 Å."}, "primitive_cell_Å": ["0.0000 0.0000 2.8701", "4.4116 0.0000 0.0000", "0.0000 4.4116 0.0000"], "supercell_matrix": [[3, 0, 2], [-3, 2, 0], [-3, 0, 2]], "nearest_image_Å": 12.3}, "run_times": ["r²SCAN relaxation in VASP, with core levels and a triplet's single point, 3 runs (144 atoms): 596 to 989 s each on 16 vCPUs (AMD EPYC, Intel Xeon).", "r²SCAN relaxation of the perfect cell in VASP, with core levels (144 atoms): 446 s on 16 vCPUs (AMD EPYC).", "r²SCAN single point in VASP, and its Bader charges in critic2, 4 runs (144 atoms): 471 to 561 s each on 16 vCPUs (AMD EPYC, Intel Xeon).", "r²SCAN single points without a core hole and with each, in VASP, from a semilocal warm-up, 4 runs (144 atoms): 425 to 1,598 s each on 16 vCPUs (AMD EPYC, Intel Xeon).", "HSE06 single point without a core hole, in VASP, from a semilocal warm-up, 4 runs (144 atoms): 814 to 2,544 s each on 16 vCPUs (AMD EPYC, Intel Xeon).", "HSE06 single point with a core hole, in VASP, from a semilocal warm-up, 6 runs (144 atoms): 1,041 to 2,035 s each on 16 vCPUs (AMD EPYC, Intel Xeon).", "PBEsol single points without a core hole and with each, in VASP, from a semilocal warm-up, 4 runs (144 atoms): 307 to 667 s each on 16 vCPUs (AMD EPYC, Intel Xeon).", "PBEsol single point without a core hole, in VASP, from a semilocal warm-up (144 atoms): 263 s on 16 vCPUs (AMD EPYC)."]}